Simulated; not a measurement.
{"formula": "Rb2HgBe2Br6", "space_group": "P-1", "property": "band gap", "method": {"name": "HSE06, without phonons or spin–orbit coupling, but for the values that name the coupling", "program": "dft"}, "notes": ["HSE06's band edges were sought on its k-mesh, at points where the ground state's bands lie at or near their edges, and where its own levels pointed to a narrower gap. So a place that symmetry doesn't fix is usually taken from those bands, and is only rough.", "The change that spin–orbit coupling makes to the gap is from HSE06 made self-consistent with it.", "Coordinates of k are in the reciprocal axes of the conventional cell."], "caution": "The crystal's structure or ground state is in some doubt; see the notes after the results.", "structure": {"cell": {"a": 6.947, "b": 6.735, "c": 9.242, "alpha": 77.31, "beta": 66.36, "gamma": 63.39}, "sites": [["Rb", "2i", 0.4152, 0.232, 0.7554], ["Hg", "1a", 0, 0, 0], ["Be", "2i", 0.1958, 0.3874, 0.3629], ["Br", "2i", 0.0104, 0.748, 0.4101], ["Br", "2i", 0.1641, 0.3137, 0.1622], ["Br", "2i", 0.4589, 0.733, 0.6469]], "relaxed_in": "r²SCAN+rVV10", "starting_structure": "a calculated one from the Alexandria database"}, "values": {"band_gap_eV": 4.99, "gap_type": "indirect", "valence_top_at": "zone-boundary point k = (0, 0.5, 0)", "conduction_bottom_at": "near k = (0.42, 0.01, 0.23)", "least_direct_gap_eV": 5.13, "least_direct_gap_at": "near k = (0.3, 0.25, −0.13)", "band_gap_with_spin_orbit_eV": 4.85, "least_direct_gap_with_spin_orbit_eV": 4.97}, "ground_state": {"method": "r²SCAN+rVV10", "program": "dft", "energy_above_hull_meV_per_atom": 62, "band_gap_eV": 4.49, "band_gap_with_spin_orbit_eV": 4.34, "magnetic_order": "none"}, "notes_on_the_results": {"notes": ["The remaining notes are on the crystal's structure and ground state.", "The crystal's relaxation moved far from the starting structure."], "on_the_method": {"known_error": "In our tests on ten ionic halides to which it gave 4 to 6 eV, HSE06 was 1.1 to 2.6 eV narrower than the measured band gap."}}, "run_times": {"this_property": ["HSE06 single point with band energies, 2 runs (11 atoms, 18 k-points): 18 s (bands at 4 k-points) and 26 s (bands at 9 k-points) on 16 vCPUs (Intel Xeon).", "HSE06+SOC single point with band energies (11 atoms, 18 k-points, bands at 4 k-points): 2.1 min on 16 vCPUs (Intel Xeon).", "Together these used 45 vCPU-minutes."]}}